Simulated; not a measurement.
{"formula": "Zn7P10", "space_group": "Fdd2", "property": "point defect", "of": {"defect": "O on P's site", "site": ["P", "16b", 0.0798, 0.2482, 0.2149]}, "method": {"name": "r²SCAN supercell at one k-point, searched from several starting structures in PBEsol, corrected for its size, and set against HSE06's band edges", "program": "VASP 6.6.1, with our DFT code for the band edges and the permittivity, and pydefect 0.10.1 for the correction"}, "notes": ["Only the nearest neighbours are listed, so longer bonds may be left out.", "The remaining notes are on the crystal's structure and ground state.", "The gap in r²SCAN is typically 20 to 30% too narrow, by our tests."], "caution": "Some of these results are doubtful; see the notes after them.", "structure": {"cell": {"a": 21.507, "b": 26.074, "c": 4.36}, "sites": [["Zn", "8a", 0, 0, 0], ["Zn", "16b", 0.0002, 0.2019, 0.4709], ["Zn", "16b", 0.1117, 0.2896, 0.6666], ["Zn", "16b", 0.1204, 0.4226, 0.2698], ["P", "16b", 0.036, 0.1376, 0.821], ["P", "16b", 0.0416, 0.0611, 0.6375], ["P", "16b", 0.0439, 0.4402, 0.8615], ["P", "16b", 0.0497, 0.3696, 0.5967], ["P", "16b", 0.0798, 0.2482, 0.2149]], "relaxed_in": "r²SCAN", "starting_structure": "a calculated one from the Materials Cloud three-dimensional crystals database, as copied in the data set Massive Atomic Diversity"}, "values": {"host_band_gap_eV": 2.12, "stable_charges": [1, -1], "transition_levels": [{"charges": "+1/-1", "above_valence_band_eV": 1.49, "below_conduction_band_eV": 0.62}], "formation_energy_with_fermi_level_at_valence_band_top_eV": {"+1": 0.73, "0": 2.48, "-1": 3.72}, "formation_energy_with_fermi_level_in_mid_gap_eV": 1.79, "growth_for_these_energies": {"favours_the_defect": "most", "chemical_potentials_from_elements_at_0_K_eV": {"O": -3.29, "P": -0.4}, "in_equilibrium_with": ["the phases into which the crystal would decompose, in its place", "solid ZnP₂ from the Materials Project", "solid Zn₃P₂ from the Materials Project", "solid Zn₃(PO₄)₂ from the Materials Project"]}, "capture_of_a_carrier": {"charge_before": -1, "captures": "hole", "zero_phonon_line_eV": 1.24, "relaxation_energy_eV": 0.43, "mean_phonon_energy_meV": 25, "huang_rhys_factor": 17.0, "classical_barrier_to_nonradiative_capture_eV": 0.38, "emission_peak_if_radiative_eV": 0.81, "emission_width_at_300_K_eV": 0.36}}, "ground_state": {"method": "r²SCAN", "program": "our DFT code", "energy_above_hull_meV_per_atom": 71, "magnetic_order": "none"}, "notes_on_the_results": {"notes": ["Charges from +1 to −1 were calculated, in a supercell of 102 atoms whose images lie 12.6 Å apart. There, at one mean-value k-point, away from Γ, VASP relaxed 13 defect structures with PBEsol, and then, with r²SCAN, the best at each charge that the defect held. A relaxation stops, often at its first step in the second functional, once it is predicted to gain under 4 meV more in the first or 8 meV in the second, and that gain is counted. One that runs out of steps may have up to 50 meV left. The size correction (after Kumagai and Oba) uses a static permittivity of 18 to 20 by axis. Of three sites it is on the one that is lowest at a charge of +1, by 0.11 and 0.26 eV in PBEsol. Its other charges were started only there, and on another site its levels may differ. Of the five sites that P has, only three were calculated.", "Aligned by the mean electrostatic potential, HSE06's valence-band top lies 0.28 eV below r²SCAN's, and its conduction-band bottom 0.14 eV above r²SCAN's, whose gap is 1.69 eV with the supercell's settings. Unless it is said below, a deep level stays put while those edges move, so its depth changes by that edge's shift.", "The level (+1/−1) takes more than one electron at once (negative U), and there the charge 0 lies 0.25 eV higher.", "At a charge of +1, it has 4 Zn at 2.03 to 2.19 Å, where P had 5 Zn at 2.35 to 2.71 Å (of which 1 Zn is now 3.86 Å away), and lies 0.3 Å off the site, and one Zn atom has moved 0.8 Å away from the defect's site. At a charge of −1, it has 4 Zn at 1.94 to 2.31 Å, where P had 5 Zn at 2.35 to 2.71 Å (of which 1 Zn is now 3.54 Å away), and lies 0.7 Å off the site, and one Zn atom has moved 1.3 Å towards the defect's site.", "These energies put the crystal 71 meV per atom above its competing phases of other formulas, so it is taken as level with them, which narrows the chemical potentials' range or fixes them.", "At a charge of −1 the defect can capture a hole from the valence-band top, which frees 1.24 eV. The atoms then move, by 4.4 amu^½ Å in mass-weighted distance, and give 0.43 eV to phonons, so the emission peaks at 0.81 eV. Of that relaxation, 0.05 eV is the correction for the cell's size, mostly for the ions' polarisation beyond it. The motion and its forces are only those within the cell. By the forces that set off that motion, the phonons' mean energy is 25 meV, and so the Huang–Rhys factor is 17. That makes the band 0.25 eV wide at half its height in the cold, and 0.36 eV at 300 K. The two states' parabolas cross 0.38 eV up, which is the classical barrier to capture without light. Any error in HSE06's gap passes into these energies. This capture is at the level (0/−1), 1.24 eV above the valence-band top and 0.87 eV below the conduction-band bottom. That isn't among the levels above, since the state at a charge of 0 misses being stable by 0.25 eV where it comes nearest. In that state, with one unpaired electron and 49% of the atoms' spin on three Zn and one O, it has 4 Zn at 2.00 to 2.21 Å, where P had 5 Zn at 2.35 to 2.71 Å (of which 1 Zn is now 3.44 Å away), and lies 0.5 Å off the site, and one Zn atom has moved 1.0 Å towards the defect's site. Stiff modes rule the phonons' mean energy, so the Huang–Rhys factor is a lower bound. In our tests in GaN, this method's emission peaks were 0.15 to 0.9 eV too low.", "O₂ is taken as no richer than at 1000 K and 1 bar, and all else is at 0 K. No growth is in equilibrium with so unstable a crystal. Its own atoms' chemical potentials are on average 0.07 eV higher than those that are used, and one element's may be many times that, which would shift the formation energies, but not the levels."], "on_the_method": {"known_error": "Twenty donors' levels were 0.15 eV from measured ones on average, but the seven deeper than 0.1 eV were 0.4 off and the worst 1.4; formation energies were 0.5 eV off for Schottky and Frenkel pairs, nearly all in halides, and a like calculation of neutral oxygen vacancies was 0.8 eV off."}}, "run_times": {"this_property": ["Our DFT code, r²SCAN single point (34 atoms, 24 k-points): 27 s on 4 vCPUs (AMD EPYC).", "Our DFT code, HSE06 single point with band energies (34 atoms, 24 k-points, bands at 4 k-points): 5.6 min on 32 vCPUs (AMD EPYC).", "Our DFT code, r²SCAN single point with band energies (34 atoms, 40 k-points, bands at 4 k-points): 17 s on 16 vCPUs (AMD EPYC).", "Our DFT code, r²SCAN DFPT Γ-point phonons, permittivity and Born charges with their ground state (34 atoms, 36 k-points, 243-point k-mesh for the density and further k-points of its own for the field's response): 6.6 min on 16 vCPUs (AMD EPYC).", "pydefect, finite-size charge corrections, 13 runs: 2 to 3 s each on 4 vCPUs (AMD EPYC), summing to 32 s.", "Its runs, timed or not, include those on the perfect crystal, and any on an element, but not those behind its hull of competing phases."]}}